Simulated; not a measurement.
{"formula": "RbBaNbSe4", "space_group": "P2_1/m", "property": "refractive index and optical absorption", "method": {"name": "r²SCAN+rVV10 by independent particles, moved to HSE06's gap, without excitons, local fields, phonons or spin–orbit coupling", "program": "dft", "known_error": "In our tests on 54 crystals with direct gaps over 1.2 eV, it missed the refractive index measured below the gap by 3% on average, while Abbe numbers were about a quarter too high, and absorption near the edge was often only half the measured."}, "notes": ["The onsets share the error of HSE06's gap. In our tests on 150 semiconductors to which it gave 1 to 4 eV, HSE06 missed the measured gap by 0.3 eV on average, and was up to about 1 eV too narrow in ionic ones.", "The remaining notes are on the crystal's structure and ground state.", "The gap in r²SCAN+rVV10 is typically 20 to 30% too narrow, by our tests."], "structure": {"cell": {"a": 7.264, "b": 7.189, "c": 9.512, "beta": 108.55}, "sites": [["Rb", "2e", 0.2018, 0.25, 0.4226], ["Ba", "2e", 0.274, 0.25, 0.9565], ["Nb", "2e", 0.6948, 0.25, 0.7951], ["Se", "2e", 0.8728, 0.25, 0.0563], ["Se", "2e", 0.9061, 0.25, 0.6468], ["Se", "4f", 0.4803, 0.5115, 0.7433]], "relaxed_in": "r²SCAN+rVV10", "starting_structure": "a calculated one from the Alexandria database"}, "values": {"refractive_index_at_long_wavelengths": 2.34, "electronic_permittivity": 5.48, "refractive_index_at_589_nm": 2.57, "refractive_index_at_589_nm_by_polarisation": {"nearly perpendicular to the ab plane": 2.48, "at 9° from a": 2.6, "along b": 2.62}, "birefringence_at_long_wavelengths": 0.088, "birefringence_at_589_nm": 0.135, "abbe_number": null, "onset_of_direct_absorption_at_1_per_μm_eV": 2.79, "onset_above_band_gap_eV": 0.27, "onset_of_direct_absorption_at_10_per_μm_eV": 2.94, "direct_absorption_at_589_nm_per_μm": 0, "efficiency_of_an_ideal_solar_cell_0.5_μm_thick_by_direct_absorption_percent": 6.9}, "ground_state": {"method": "r²SCAN+rVV10", "program": "dft", "energy_above_hull_meV_per_atom": 0, "magnetic_order": "none"}, "notes_on_the_results": {"notes": ["Every transition is moved up by 0.50 eV, which makes the least direct gap 2.57 eV, as in HSE06. The band gap in HSE06 is 2.52 eV, and without phonons nothing is absorbed between the two.", "The transition across r²SCAN+rVV10's least direct gap, at Γ, is forbidden or nearly so: its Kane energy 2|p|²/m is under 0.01 eV. The first transition at that point whose mean Kane energy is 1 eV or more lies 0.42 eV higher.", "Some polarisation reaches 1 per μm at 2.76 eV, and at 2.95 eV all of them do, a spread of 0.19 eV. The first polarisation lies along b and the last at 48° from a, 90° apart.", "Up to 10 eV, the mean ε₂, smoothed by 0.1 eV, has peaks of 5.8 at 3.5 eV, 6.6 at 4.5 eV, 5.4 at 5.9 eV and 4.3 at 7.6 eV.", "The mean index rises by 0.2598 from 656 to 486 nm, for an Abbe number of 6.0, which doesn't count, since the crystal absorbs at or near those wavelengths.", "Sunlight (AM1.5G) offers 6.0 mA/cm² above the band gap of 2.52 eV, of which a film 500 nm thick on a mirror, with no reflection at its front, absorbs 3.4. With only the radiative loss of a perfect absorber with that gap, a film's efficiency would be 6.9%."]}, "run_times": {"this_property": ["HSE06 single point with band energies (14 atoms, 24 k-points, bands at 6 k-points): 47 s on 16 vCPUs (Intel Xeon).", "r²SCAN+rVV10 single point with independent-particle optics (14 atoms, 36 k-points, 18-point k-mesh for the optics, 197 bands, k·p interpolation between the k-points): 2.2 min on 4 vCPUs (Intel Xeon).", "r²SCAN+rVV10 single point with independent-particle optics (14 atoms, 36 k-points, 1 k-point for the optics, 48 empty bands): 61 s on 4 vCPUs (Intel Xeon).", "Together these used 25 vCPU-minutes."]}}